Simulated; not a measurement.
{"material": "amorphous Sn₄₄In₂₁Ga₁₈Al₁₇ oxide", "family": "amorphous oxide semiconductors", "design": {"base": "Sn", "second": "In", "second_percent": 21, "third": "Al", "third_percent": 17, "fourth": "Ga", "fourth_percent": 18}, "nominal_atomic_percent": {"Al": 6.25, "Ga": 6.62, "In": 7.72, "O": 63.24, "Sn": 16.18}, "method": "One cell of this glass, which learned potentials quenched from the melt and DFT then relaxed. One cell's values scatter about the glass's. Springs kept the hot anions from pairing. So fast a quench leaves more disorder than a real glass has, and the composition may really crystallise or unmix. VASP then calculated the cells in r²SCAN+rVV10 at one k-point, without spin. A cell counts as relaxed if no force is over 0.15 eV/Å. A learned potential proposes how the ions follow a strain or a field, and directions in which it slides are pinned. That can leave one cell's modulus a fifth too high. The moduli are Voigt's averages, an upper bound. Neighbours are counted within 1.32 times the cation's usual distance to its three nearest anions, and their means are over the cations. The mean bond length averages each kind of bond's median. The formation energy is from the elements' crystals and molecules, whose runs had their own cutoff and k-meshes, with no correction. The electrons' responses are plain r²SCAN's. The spectrum is of independent electrons on a finer mesh, with the empty bands raised by HSE06's shift. Tauc's line is fitted where α is 30,000 to 200,000 per cm, and no gap is given where it ends well below the cells' lowest transitions. The index is at 633 nm, from ε∞ in a finite field, with that spectrum's dispersion.", "check_against_measurements": {"summary": "Against measurements on dense films and bulk glasses of oxides and oxynitrides, this method's mean error, and its root-mean-square error in a change, were: density 1% low and 5% (45 cases); Young's modulus 18% low and 21% (29 cases); index 1% high and 3% (34 cases); dielectric constant κ 3% low and 37% (76 cases); Tauc gap 13% low and 23% (31 cases, and 1 with no value). Over amorphous materials of all sorts, they were 1% high and 2% for 50 bond lengths, and 1% high and 13% for 53 coordination numbers. No formation energy or thermal conductivity was compared.", "properties": {"density": {"bar": "met", "least_change_taken_as_resolved": "12%"}, "Young's modulus": {"bar": "missed, with an error in a change of 21% (23% among films), against a bar of 11% and 64% for predicting no change", "least_change_taken_as_resolved": "26%"}, "refractive index": {"bar": "missed, with an error in a change of 4.1% among films, against a bar of 3.5% and 19% for predicting no change", "least_change_taken_as_resolved": "7%"}, "dielectric constant κ": {"bar": "missed, with an error in a change of 37% (45% among films), against a bar of 15% and 90% for predicting no change", "least_change_taken_as_resolved": "57%"}, "mean bond length": {"bar": "missed, with an error in a change of 2.7% among films, against a bar of 2% and 22% for predicting no change", "least_change_taken_as_resolved": "4%"}, "mean coordination number": {"bar": "missed, with an error in a change of 13% (15% among films), against a bar of 10% and 69% for predicting no change", "least_change_taken_as_resolved": "17%"}}}, "atoms_in_the_cell": {"Al": 6, "Ga": 7, "In": 7, "O": 62, "Sn": 16}, "density_g_per_cm3": 6.114, "youngs_modulus_gpa": 148.645, "mean_coordination": 5.417, "mean_bond_length_angstrom": 2.022, "formation_energy_ev_per_atom": -2.039, "bulk_modulus_gpa": 137.726, "shear_modulus_gpa": 56.3, "failures": [], "structure_from_the_learned_potential": {"cubic_cell_side_angstrom": 10.571, "positions_angstrom": {"Al": [[7.496, 2.762, 3.469], [1.008, 2.425, 0.134], [1.995, 2.066, 8.03], [1.064, 5.039, 9.446], [8.34, 0.669, 5.476], [0.126, 3.893, 3.676]], "Ga": [[0.766, 9.091, 2.076], [8.167, 6.933, 1.162], [3.424, 10.486, 0.552], [0.943, 4.86, 6.693], [9.116, 9.599, 10.118], [5.923, 5.261, 5.096], [8.687, 3.932, 5.958]], "In": [[9.624, 2.118, 8.359], [3.185, 3.211, 3.606], [1.704, 7.532, 4.688], [5.212, 1.966, 5.825], [6.665, 0.751, 9.151], [5.546, 8.047, 9.878], [5.618, 4.882, 1.55]], "O": [[2.287, 5.965, 5.901], [4.511, 7.862, 6.666], [2.454, 1.524, 0.748], [1.212, 2.537, 4.188], [10.267, 0.209, 6.172], [0.005, 5.849, 8.125], [5.772, 9.526, 8.336], [10.217, 4.704, 5.268], [4.314, 0.384, 2.397], [6.288, 6.893, 1.023], [1.83, 8.279, 7.466], [7.401, 3.895, 2.048], [10.392, 3.761, 9.796], [3.539, 8.184, 3.669], [7.209, 9.784, 0.155], [0.851, 1.479, 9.226], [7.565, 1.339, 2.116], [8.803, 10.276, 3.969], [0.169, 9.195, 9.122], [7.813, 2.797, 9.651], [8.112, 4.732, 7.593], [10.254, 8.045, 5.313], [7.356, 4.137, 4.744], [2.324, 4.913, 8.212], [10.306, 4.638, 2.014], [1.118, 6.531, 10.46], [7.042, 7.025, 5.446], [2.354, 0.765, 6.946], [4.954, 10.364, 5.994], [1.817, 4.802, 3.424], [7.641, 9.627, 5.952], [5.324, 5.11, 7.027], [6.891, 1.513, 4.652], [0.987, 7.394, 2.723], [3.5, 2.508, 8.71], [9.294, 2.578, 3.653], [4.679, 3.758, 4.927], [3.43, 1.339, 4.605], [9.826, 9.816, 1.27], [8.715, 8.02, 7.572], [3.184, 9.868, 9.229], [3.665, 6.188, 1.483], [5.514, 5.929, 3.431], [8.669, 7.319, 2.811], [6.668, 6.854, 8.578], [2.085, 9.155, 0.834], [4.374, 3.274, 1.908], [8.902, 7.76, 10.284], [6.093, 9.117, 3.272], [8.67, 0.252, 8.768], [4.723, 9.025, 0.911], [0.821, 3.05, 7.119], [8.243, 5.43, 10.52], [5.143, 1.077, 0.07], [2.369, 9.525, 5.266], [2.028, 4.032, 0.27], [8.643, 2.171, 6.514], [0.832, 0.022, 3.212], [6.042, 2.203, 7.704], [3.681, 7.172, 9.229], [10.111, 2.054, 1.06], [5.287, 4.284, 10.065]], "Sn": [[3.893, 2.821, 0.012], [3.647, 6.181, 7.455], [6.613, 8.242, 7.004], [10.419, 8.993, 7.126], [8.914, 3.708, 0.708], [4.178, 10.02, 4.159], [1.399, 0.781, 5.106], [1.923, 8.253, 9.596], [8.727, 6.399, 8.744], [6.169, 10.547, 1.686], [6.439, 4.002, 8.473], [1.684, 5.725, 1.681], [4.881, 7.548, 2.413], [3.49, 9.637, 7.239], [9.569, 0.824, 2.529], [8.327, 8.327, 4.424]]}}, "structure_relaxed_by_dft": {"cubic_cell_side_angstrom": 10.567, "positions_angstrom": {"Al": [[7.484, 2.764, 3.469], [1.012, 2.423, 0.14], [2.002, 2.064, 8.026], [1.064, 5.034, 9.437], [8.306, 0.677, 5.48], [0.12, 3.895, 3.669]], "Ga": [[0.765, 9.086, 2.083], [8.172, 6.922, 1.165], [3.431, 10.48, 0.547], [0.949, 4.857, 6.68], [9.115, 9.597, 10.114], [5.91, 5.264, 5.096], [8.685, 3.933, 5.948]], "In": [[9.624, 2.113, 8.35], [3.18, 3.201, 3.594], [1.694, 7.529, 4.683], [5.186, 1.976, 5.842], [6.663, 0.751, 9.15], [5.548, 8.04, 9.88], [5.618, 4.887, 1.549]], "O": [[2.298, 5.966, 5.889], [4.511, 7.858, 6.66], [2.46, 1.526, 0.758], [1.2, 2.533, 4.173], [10.271, 0.212, 6.188], [0.01, 5.848, 8.116], [5.773, 9.522, 8.342], [10.218, 4.708, 5.257], [4.334, 0.395, 2.418], [6.291, 6.896, 1.026], [1.832, 8.265, 7.46], [7.39, 3.888, 2.045], [10.387, 3.757, 9.787], [3.527, 8.197, 3.652], [7.212, 9.775, 0.16], [0.861, 1.482, 9.225], [7.57, 1.339, 2.117], [8.797, 10.292, 3.979], [0.171, 9.195, 9.114], [7.806, 2.791, 9.652], [8.116, 4.728, 7.59], [10.236, 8.044, 5.298], [7.348, 4.139, 4.735], [2.325, 4.903, 8.206], [10.297, 4.632, 2.007], [1.118, 6.527, 10.45], [7.028, 7.024, 5.445], [2.362, 0.762, 6.948], [4.958, 10.356, 6.001], [1.81, 4.795, 3.419], [7.629, 9.633, 5.96], [5.322, 5.101, 7.033], [6.862, 1.519, 4.649], [0.992, 7.382, 2.719], [3.514, 2.503, 8.7], [9.283, 2.586, 3.651], [4.662, 3.764, 4.925], [3.42, 1.343, 4.61], [9.818, 9.817, 1.277], [8.709, 8.017, 7.574], [3.185, 9.863, 9.225], [3.661, 6.192, 1.477], [5.512, 5.937, 3.428], [8.687, 7.323, 2.814], [6.668, 6.842, 8.577], [2.083, 9.151, 0.835], [4.379, 3.278, 1.908], [8.919, 7.748, 10.285], [6.128, 9.1, 3.28], [8.669, 0.255, 8.76], [4.726, 9.025, 0.918], [0.828, 3.035, 7.101], [8.232, 5.418, 10.513], [5.142, 1.078, 0.071], [2.363, 9.519, 5.268], [2.028, 4.028, 0.267], [8.647, 2.164, 6.501], [0.832, 0.022, 3.221], [6.057, 2.206, 7.697], [3.68, 7.172, 9.224], [10.108, 2.052, 1.059], [5.285, 4.288, 10.062]], "Sn": [[3.898, 2.821, 0.013], [3.644, 6.178, 7.452], [6.611, 8.238, 7.008], [10.413, 8.983, 7.115], [8.905, 3.698, 0.705], [4.181, 10.022, 4.17], [1.394, 0.786, 5.115], [1.918, 8.252, 9.593], [8.729, 6.394, 8.742], [6.179, 10.542, 1.695], [6.441, 4.005, 8.475], [1.687, 5.723, 1.676], [4.879, 7.549, 2.414], [3.486, 9.626, 7.235], [9.574, 0.831, 2.536], [8.291, 8.342, 4.411]]}}, "run_times": ["melt and quench on the learned potential PET-MAD-S 1.6 (with VASP's single points, to correct its pressure), 6 runs (98 to 103 atoms): 1,941 to 3,382 s each on 16 vCPUs (AMD EPYC, Intel Xeon).", "r²SCAN+rVV10 relaxation in VASP, 6 runs (98 to 103 atoms): 700 to 1,101 s each on 16 vCPUs (AMD EPYC, Intel Xeon).", "r²SCAN response to a field in VASP, 4 runs (98 to 103 atoms): 2,204 to 4,005 s each on 16 vCPUs (AMD EPYC).", "r²SCAN+rVV10 force constants in VASP, 4 runs (98 to 103 atoms): 1,306 to 1,578 s each on 16 vCPUs (AMD EPYC, Intel Xeon).", "r²SCAN+rVV10 elastic constants in VASP, 6 runs (98 to 103 atoms): 2,030 to 4,644 s each on 16 vCPUs (AMD EPYC, Intel Xeon).", "HSE06 levels in VASP, 4 runs (98 to 103 atoms): 169 to 716 s each on 16 vCPUs (AMD EPYC, Intel Xeon).", "r²SCAN optical spectrum in VASP, 4 runs (98 to 103 atoms): 1,797 to 3,112 s each on 16 vCPUs (AMD EPYC)."]}